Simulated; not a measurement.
{"compound": "Sr2(iPr-guan)4", "formula": "C36H80N12Sr2", "g_per_mol": 856.4, "ligands_with_charges_guessed_from_their_bond_lengths": {"iPr-guan": "CC(C)N=C(N(C)C)[N-]C(C)C, bound 2 by 2 N, 1 by 1 C and 2 N to 2 metal atoms, 1 by 2 N to 2 metal atoms"}, "crystal": "The start is a measured structure (at 150 K, Cameron et al., 2008, doi:10.1021/om701118j; COD 4070911). As it's used here, it's in P-1 and is made of molecules, with 2 C36H80N12Sr2 in a primitive cell.", "method": "Plane-wave PAW DFT in VASP 6.6.1, at 520 eV, without spin–orbit coupling. rev-vdW-DF2 relaxed the crystal, with its cell and in its starting symmetry unless a mode at Γ proved clearly unstable, and the free molecule. r²SCAN-D4, r²SCAN+rVV10 and, in all but the dearest crystals, PBE0-D4 are single points on those structures. The compound is taken to stay this crystal and to evaporate whole: melting, other crystal forms, the loss of a ligand and decomposition weren't calculated, so a value doesn't show that it can be sublimed. Each molecule is in a cube that keeps it over 9 Å from its images, with a dipole correction. The crystal's k-mesh is 2×2×1 for its energies, in a primitive cell of 9.8×11.7×21.3 Å, and repeats over at least 10.5 Å for its relaxation. PBE0's exact exchange is cut off at 7 Å in both phases. No other size of molecule was tried in the vapour. Its vibrations weren't calculated, so it has no vapour pressure, and the crystal's stability is untested.", "known_errors": ["In a check against measurements, rev-vdW-DF2 met our marks for enthalpies and temperatures, but missed our mark for changes between like compounds. They're mostly halides, carbonyls, cyclopentadienyls and β-diketonates, with no amide or alkoxide. Some vibrations, single points and gases' shapes were redone after its first scores.", "On 69 measured crystals the enthalpy's mean error was 13% in rev-vdW-DF2, 13% in r²SCAN-D4, 19% in r²SCAN+rVV10 and 11% in PBE0-D4, with biases of +8%, +3%, +17% and +3%. Part of that is the measurements', as two of one compound differ by 13% on average, in the 39 that have several. In rev-vdW-DF2 the change between 92 like pairs was off by 14 kJ/mol (81% of its mean size), with the right sign in 40 of the 53 changes of 10 kJ/mol or more.", "On 29, the kelvins at which a measured pressure is reached were off by 8%, 12%, 8% and 12%, in that order of methods, and the pressures by a mean 1.0, 1.6, 1.0 and 1.7 powers of ten. For the 16 metal-organics, hypothetical packings included, log10 of the calculated pressure over the measured one averaged +1.2, +1.9, +0.1 and +2.4, and 9 M(acac)3's entropies of sublimation were 12 to 20% too high, which r²SCAN+rVV10's high enthalpies offset.", "Hypothetical packings were off by 24% in 25 enthalpies and 15% in 6 temperatures, in rev-vdW-DF2. The worst temperature, ZrBr4's, was off by -44%.", "A second DFT program, our DFT code, repeated 44 early crystals' static energies on the same structures. It differed by a mean 1.5% in r²SCAN+rVV10, but was always lower in rev-vdW-DF2: by 4 to 7% for compounds with carbon, and by up to 18% for halides.", "In small crystals, 680 eV (six tested) or finer grids (five) moved the static energies by 0.6% at most. Another 3 Å on the least vacuum and the mesh's least repeat (eleven) moved them by up to 0.3%, or 2% in SbI3. A larger cell for the vibrations moved six crystals' entropies by up to 1.6%, and their lowest optical modes by up to 7%, but in 39 whose first cell had forces of over 0.04 eV/Å it moved the entropy by up to 6%, and in 17 of those a low mode by 10 to 58%. ", "For a random 30 early molecules of over 35 atoms, a longer search of the gas's shapes, from another seed, gained at most 0.6 kJ/mol (0.3% of the static energy). "], "spin": {"net_unpaired_electrons": "0", "about": "No other spin of the crystal's own molecule was calculated. The monomer's spin was chosen separately."}, "sublimation": [{"change": "Sr2(iPr-guan)4, crystal → Sr2(iPr-guan)4, gas", "static_energy_kJ_per_mol": {"rev-vdW-DF2": 196.6, "r²SCAN-D4": 168.1, "r²SCAN+rVV10": 203.4, "PBE0-D4": 155.3, "range": "48.1 kJ/mol, 27% of their mean size"}, "enthalpy_at_298_K_kJ_per_mol_guessed_as_2RT_less": {"rev-vdW-DF2": 191.6, "r²SCAN-D4": 163.2, "r²SCAN+rVV10": 198.5, "PBE0-D4": 150.4, "range": "48.1 kJ/mol, 27% of their mean size"}}, {"change": "1/2 Sr2(iPr-guan)4, crystal → SrC18H40N6 (the monomer), gas", "static_energy_kJ_per_mol": {"rev-vdW-DF2": 204.5, "r²SCAN-D4": 191.0, "r²SCAN+rVV10": 213.6, "PBE0-D4": 182.3, "range": "31.3 kJ/mol, 16% of their mean size"}, "enthalpy_at_298_K_kJ_per_mol_guessed_as_2RT_less": {"rev-vdW-DF2": 199.5, "r²SCAN-D4": 186.0, "r²SCAN+rVV10": 208.6, "PBE0-D4": 177.3, "range": "31.3 kJ/mol, 16% of their mean size"}}], "parts_of_the_first_static_energy_kJ_per_mol": {"parting_the_rigid_molecules_in_rev-vdW-DF2": 212.9, "their_relaxing_in_the_gas_in_rev-vdW-DF2": -16.3, "the_D4_term_of_r²SCAN-D4": 129.4, "the_D4_term_of_PBE0-D4": 196.4}, "in_rev-vdW-DF2": {"mean_bonds_Å": {"measured": {"Sr–N": 2.635, "Sr–C": 3.131, "Sr to Sr (bridged, and perhaps no bond)": 3.573}, "relaxed_crystal": {"Sr–N": 2.65, "Sr–C": 3.168, "Sr to Sr (bridged, and perhaps no bond)": 3.573}, "gas": {"Sr–N": 2.647, "Sr–C": 3.135, "Sr to Sr (bridged, and perhaps no bond)": 3.556}}, "crystal": {"density_g_per_cm3": 1.245, "short_contacts_between_molecules_Å": {"H···H": 2.12, "C···C": 3.27, "C···H": 2.73}, "space_group": "P-1", "hall_symbol": "-P 1", "cell_Å_and_degrees": [9.83, 11.69, 21.33, 89.904, 85.092, 69.368], "fractional_sites": "Sr 0.2374 0.3829 0.3022; Sr 0.0973 0.6495 0.2116; N 0.3531 0.0498 0.4103; N 0.9026 0.9472 0.0903; N 0.3132 0.3169 0.0856; N 0.9988 0.7210 0.4018; N 0.1964 0.1891 0.3415; N 0.3860 0.2348 0.3781; N 0.8837 0.8320 0.1826; N 0.1105 0.8300 0.1433; N 0.1111 0.4728 0.1413; N 0.3276 0.3946 0.1875; N 0.9936 0.5829 0.3193; N 0.2076 0.6129 0.3298; C 0.2494 0.0038 0.4434; C 0.5037 0.9690 0.4061; C 0.7962 0.9242 0.0546; C 0.9118 0.0677 0.0863; C 0.2870 0.3565 0.0221; C 0.4007 0.1892 0.0912; C 0.0667 0.7223 0.4594; C 0.8540 0.8114 0.4001; C 0.1838 0.0923 0.2418; C 0.9914 0.1166 0.3313; C 0.6068 0.2543 0.4151; C 0.3594 0.3533 0.4751; C 0.7208 0.0160 0.2429; C 0.6470 0.8329 0.2290; C 0.3505 0.8360 0.1062; C 0.2320 0.7186 0.0441; C 0.9879 0.3290 0.1116; C 0.8560 0.5557 0.1227; C 0.5526 0.3616 0.2373; C 0.5279 0.4480 0.1295; C 0.9189 0.4712 0.4073; C 0.8081 0.4948 0.3042; C 0.4158 0.6366 0.3793; C 0.3311 0.7435 0.2803; C 0.1532 0.0945 0.3137; C 0.4583 0.2430 0.4339; C 0.7315 0.9091 0.1986; C 0.2060 0.8313 0.0869; C 0.0023 0.4546 0.1035; C 0.4869 0.3611 0.1749; C 0.8707 0.5557 0.3518; C 0.2828 0.6976 0.3427; C 0.3105 0.1588 0.3762; C 0.9656 0.8698 0.1399; C 0.2487 0.3947 0.1382; C 0.0665 0.6394 0.3512; H 0.1401 0.0747 0.4466; H 0.2800 0.9792 0.4918; H 0.2437 0.9208 0.4203; H 0.5171 0.8802 0.3827; H 0.5456 0.9484 0.4530; H 0.5712 0.0112 0.3779; H 0.8279 0.9232 0.0033; H 0.6850 0.9940 0.0635; H 0.7899 0.8344 0.0663; H 0.9934 0.0747 0.1167; H 0.8053 0.1400 0.1022; H 0.9426 0.0883 0.0376; H 0.2429 0.4569 0.0215; H 0.2108 0.3206 0.0006; H 0.3916 0.3244 0.9920; H 0.4010 0.1644 0.1409; H 0.5149 0.1678 0.0710; H 0.3545 0.1307 0.0658; H 0.1673 0.6423 0.4599; H 0.9917 0.7180 0.5003; H 0.0932 0.8061 0.4658; H 0.8161 0.8101 0.3533; H 0.8568 0.9038 0.4093; H 0.7744 0.7962 0.4360; H 0.1238 0.1828 0.2232; H 0.1497 0.0237 0.2186; H 0.3014 0.0708 0.2286; H 0.9660 0.1193 0.3828; H 0.9599 0.0443 0.3105; H 0.9226 0.2051 0.3137; H 0.6782 0.1749 0.3857; H 0.6627 0.2611 0.4570; H 0.5932 0.3370 0.3875; H 0.3381 0.4379 0.4483; H 0.4087 0.3643 0.5183; H 0.2534 0.3436 0.4889; H 0.7727 0.9809 0.2864; H 0.6060 0.0739 0.2564; H 0.7776 0.0738 0.2206; H 0.6430 0.7622 0.1959; H 0.5340 0.8917 0.2445; H 0.6992 0.7865 0.2705; H 0.3318 0.9168 0.1368; H 0.4230 0.8401 0.0644; H 0.4085 0.7542 0.1324; H 0.2835 0.6340 0.0695; H 0.3041 0.7172 0.0012; H 0.1274 0.7171 0.0297; H 0.9048 0.3198 0.0824; H 0.9535 0.3181 0.1612; H 0.0914 0.2537 0.0981; H 0.8211 0.5469 0.1724; H 0.7702 0.5503 0.0942; H 0.8642 0.6470 0.1178; H 0.5039 0.4528 0.2611; H 0.6714 0.3407 0.2296; H 0.5370 0.2923 0.2696; H 0.4822 0.4493 0.0840; H 0.6474 0.4198 0.1204; H 0.4864 0.5422 0.1498; H 0.9976 0.3803 0.3907; H 0.8242 0.4558 0.4323; H 0.9690 0.5111 0.4415; H 0.7548 0.5595 0.2686; H 0.7273 0.4599 0.3279; H 0.8956 0.4166 0.2796; H 0.3853 0.6098 0.4264; H 0.4770 0.6984 0.3850; H 0.4902 0.5534 0.3535; H 0.4019 0.6658 0.2494; H 0.3946 0.8022 0.2884; H 0.2381 0.7989 0.2546; H 0.2184 0.0028 0.3296; H 0.4766 0.1610 0.4628; H 0.6761 0.9501 0.1566; H 0.1568 0.9129 0.0589; H 0.0282 0.4648 0.0525; H 0.5398 0.2673 0.1541; H 0.7814 0.6398 0.3705; H 0.2074 0.7788 0.3701"}, "gas": {"Sr2(iPr-guan)4": {"search": "The learned potential OrbMol-v2 relaxed 40 shaken starts, with any groups turned, and no other isomer tried. DFT relaxed the shape that it has in the crystal's start, and the potential's lowest. The first ended lower, by 0.9 kJ/mol.", "ligand_atoms_at_bonding_distance": "Sr has 5 N; Sr has 1 C and 6 N", "dipole_D": 1.5, "structure_Å": "Sr 0.958 -1.230 0.953; Sr -0.907 1.026 -1.067; N 3.067 -3.567 3.973; N -2.620 3.931 -3.859; N -3.658 -1.460 1.413; N 3.343 1.373 -1.322; N 1.628 -1.747 3.364; N 2.495 -3.084 1.699; N -1.186 3.345 -2.033; N -2.453 1.692 -3.008; N -2.415 0.529 0.891; N -1.509 -1.523 0.368; N 1.471 1.305 0.217; N 1.551 -0.223 -1.472; C 3.767 -2.966 5.084; C 3.068 -5.010 3.927; C -3.105 5.213 -3.406; C -2.779 3.653 -5.266; C -5.008 -0.977 1.222; C -3.537 -2.605 2.291; C 4.457 0.533 -1.719; C 3.670 2.781 -1.232; C -0.522 -2.065 4.474; C 1.129 -0.373 5.343; C 3.319 -4.742 0.101; C 4.630 -2.646 0.595; C 0.804 4.033 -3.301; C 0.326 4.906 -0.965; C -3.670 0.140 -4.469; C -4.677 0.962 -2.308; C -2.806 1.112 3.271; C -2.867 2.845 1.436; C -0.546 -3.591 -0.508; C -2.558 -2.566 -1.621; C 3.311 1.226 1.909; C 1.126 2.405 2.348; C 2.271 -1.959 -3.090; C 0.573 -0.225 -3.724; C 0.965 -1.735 4.664; C 3.698 -3.719 1.175; C -0.280 4.456 -2.295; C -3.774 1.320 -3.498; C -3.165 1.391 1.806; C -1.837 -2.800 -0.289; C 2.164 2.040 1.288; C 1.829 -0.507 -2.887; C 2.391 -2.791 3.005; C -2.086 2.978 -2.959; C -2.529 -0.797 0.901; C 2.137 0.831 -0.859; H 3.738 -1.873 4.988; H 4.827 -3.289 5.089; H 3.332 -3.244 6.067; H 2.626 -5.426 4.856; H 4.089 -5.433 3.828; H 2.466 -5.351 3.075; H -4.178 5.332 -3.661; H -2.560 6.062 -3.865; H -3.002 5.279 -2.314; H -2.339 2.674 -5.498; H -2.257 4.422 -5.870; H -3.841 3.644 -5.588; H -5.031 -0.227 0.422; H -5.446 -0.537 2.142; H -5.655 -1.821 0.918; H -2.479 -2.855 2.437; H -4.065 -3.493 1.892; H -3.974 -2.376 3.284; H 4.181 -0.523 -1.655; H 5.319 0.703 -1.043; H 4.791 0.752 -2.750; H 2.763 3.379 -1.100; H 4.145 3.097 -2.179; H 4.380 3.004 -0.409; H -0.994 -1.328 3.803; H -1.071 -2.052 5.432; H -0.636 -3.065 4.024; H 2.193 -0.126 5.484; H 0.634 -0.356 6.327; H 0.682 0.420 4.723; H 2.670 -5.527 0.519; H 4.211 -5.220 -0.334; H 2.762 -4.248 -0.714; H 4.108 -2.095 -0.206; H 5.549 -3.083 0.168; H 4.918 -1.921 1.374; H 1.351 3.149 -2.928; H 1.533 4.841 -3.484; H 0.342 3.760 -4.263; H -0.462 5.282 -0.293; H 1.075 5.703 -1.106; H 0.808 4.052 -0.460; H -3.046 0.399 -5.339; H -4.662 -0.172 -4.833; H -3.202 -0.724 -3.969; H -4.236 0.130 -1.735; H -5.686 0.659 -2.639; H -4.776 1.824 -1.628; H -3.350 1.793 3.946; H -1.725 1.258 3.432; H -3.057 0.078 3.554; H -1.796 3.068 1.572; H -3.442 3.540 2.069; H -3.119 3.046 0.382; H 0.160 -3.015 -1.135; H -0.740 -4.537 -1.035; H -0.045 -3.846 0.444; H -3.494 -2.008 -1.465; H -2.808 -3.518 -2.119; H -1.920 -1.983 -2.308; H 2.930 0.325 2.428; H 3.845 1.826 2.665; H 4.043 0.913 1.149; H 0.352 3.061 1.923; H 1.594 2.923 3.199; H 0.629 1.499 2.734; H 3.158 -2.207 -2.487; H 2.508 -2.154 -4.147; H 1.464 -2.651 -2.795; H -0.275 -0.844 -3.381; H 0.740 -0.466 -4.787; H 0.273 0.836 -3.679; H 1.382 -2.511 5.334; H 4.265 -4.242 1.967; H -0.794 5.333 -2.735; H -4.262 2.162 -4.026; H -4.258 1.256 1.700; H -2.499 -3.432 0.331; H 2.589 2.993 0.923; H 2.623 0.160 -3.271"}, "SrC18H40N6 (the monomer)": {"search": "The learned potential OrbMol-v2 relaxed 48 shaken starts, with its groups turned and its ligands swung about the metal. DFT relaxed the shape that it has in the crystal's start, and the potential's lowest. The second ended lower, by 0.9 kJ/mol. A longer search with the potential, from another seed, then proposed a form. DFT relaxed that, which lowered it by 0.6 kJ/mol.", "net_unpaired_electrons": 0, "ligand_atoms_at_bonding_distance": "Sr has 4 N", "dipole_D": 0.93, "structure_Å": "Sr 0.391 -0.475 0.486; N -1.116 2.833 2.834; N 0.598 -2.195 -3.471; N -0.593 0.493 2.616; N -0.241 1.891 0.824; N -0.605 -1.592 -1.478; N 1.671 -1.257 -1.553; C -2.008 3.813 2.253; C -0.872 2.969 4.251; C -0.277 -3.259 -3.907; C 1.373 -1.554 -4.513; C -1.263 -1.441 3.896; C -2.996 0.251 3.223; C 1.872 2.969 0.244; C -0.244 3.530 -0.999; C -1.860 -0.167 -3.096; C -2.928 -1.120 -1.033; C 4.006 -0.703 -2.052; C 3.408 -2.782 -0.764; C -1.532 0.044 3.639; C 0.348 3.140 0.358; C -1.891 -1.363 -2.134; C 2.973 -1.820 -1.882; C -0.650 1.732 2.095; C 0.551 -1.679 -2.165; H -1.581 4.835 2.268; H -2.963 3.842 2.815; H -2.228 3.539 1.214; H -1.769 2.757 4.870; H -0.555 4.006 4.472; H -0.064 2.291 4.553; H 0.304 -3.994 -4.496; H -1.110 -2.902 -4.548; H -0.697 -3.772 -3.034; H 1.880 -0.672 -4.104; H 0.707 -1.222 -5.335; H 2.132 -2.231 -4.951; H -0.214 -1.599 4.189; H -1.463 -2.029 2.982; H -1.910 -1.836 4.695; H -3.222 1.316 3.064; H -3.685 -0.134 3.993; H -3.199 -0.283 2.280; H 2.304 2.694 1.220; H 2.362 3.894 -0.100; H 2.114 2.173 -0.485; H -0.057 2.728 -1.733; H 0.207 4.459 -1.384; H -1.333 3.673 -0.932; H -2.854 0.009 -3.540; H -1.143 -0.324 -3.916; H -1.561 0.745 -2.551; H -2.949 -1.966 -0.327; H -3.938 -0.994 -1.452; H -2.682 -0.201 -0.469; H 3.722 -0.021 -2.869; H 5.007 -1.107 -2.267; H 4.069 -0.104 -1.128; H 2.668 -3.588 -0.639; H 3.494 -2.238 0.194; H 4.388 -3.240 -0.978; H -1.383 0.563 4.609; H 0.167 3.965 1.074; H -2.234 -2.250 -2.707; H 2.937 -2.413 -2.816"}}}, "run_times": ["r²SCAN single point on a molecule, to choose its spin, in VASP (130 atoms): 306 s on 32 vCPUs (AMD EPYC).", "rev-vdW-DF2 relaxation of a crystal and its cell in VASP (260 atoms): 4,362 s on 32 vCPUs (AMD EPYC).", "single points on a crystal, up to r²SCAN+rVV10, in VASP (260 atoms): 1,555 s on 32 vCPUs (AMD EPYC).", "single points on a crystal, up to PBE0, in VASP (260 atoms): 6,839 s on 32 vCPUs (AMD EPYC).", "rev-vdW-DF2 single point on a molecule in its crystal's shape, in VASP (130 atoms): 332 s on 32 vCPUs (AMD EPYC).", "a search of a molecule's shapes, with the learned potential OrbMol-v2, 4 runs (65 to 130 atoms): 122 to 1,094 s each on 8 vCPUs (AMD EPYC, Intel Xeon).", "rev-vdW-DF2 relaxation of a molecule in VASP, 2 runs (130 atoms): 2,801 to 4,193 s each on 32 vCPUs (AMD EPYC).", "single points on a molecule, up to r²SCAN+rVV10, in VASP (130 atoms): 1,385 s on 32 vCPUs (AMD EPYC).", "single points on a molecule, up to PBE0, in VASP (130 atoms): 4,323 s on 32 vCPUs (AMD EPYC).", "r²SCAN single point on a molecule, to choose its spin, in VASP (65 atoms): 73 s on 16 vCPUs (AMD EPYC).", "rev-vdW-DF2 relaxation of a molecule in VASP, 3 runs (65 atoms): 2,815 to 3,672 s each on 16 vCPUs (AMD EPYC).", "single points on a molecule, up to r²SCAN+rVV10, in VASP (65 atoms): 770 s on 16 vCPUs (AMD EPYC).", "single points on a molecule, up to PBE0, in VASP (65 atoms): 1,606 s on 16 vCPUs (AMD EPYC)."]}